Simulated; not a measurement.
{"formula": "Ti5Ga11", "space_group": "P4mm", "property": "relaxed structure and formation energy", "method": {"name": "r²SCAN", "program": "dft", "known_error": "On alloys and other crystals with few anions or none in our tests, it missed measured formation enthalpies by 0.05 eV per atom and volumes by 1.5% on average. Its competing phases and elements may have used any of our builds. Put on one zero, their energies agreed within 0.13 meV per atom in nine of ten, but about one magnetic run in fifty ended in another state."}, "notes": ["A learned potential took the relaxation's first steps, and DFT finished it. No distortion of lower symmetry was looked for, except any that an order of spins or orbitals brings, so the crystal may be unstable against one.", "The hull is built from a list of measured and predicted phases of these elements, in the same method. Most of those were relaxed by a learned potential and then loosely by DFT, which in a few left the potential's cell as it was.", "In our tests the cohesive energies of 22 transition metals missed by 0.4 eV per atom on average, and a compound carries its elements' errors in proportion.", "The states at the Fermi level are averaged over about 0.1 eV.", "A label such as Ti1 counts that element's sites, in the structure's order.", "The formation energy is relative to ω-Ti (lower in r²SCAN than its usual form) and α-Ga.", "Our list of phases has no other structure of this formula, so none was compared."], "structure": {"cell": {"a": 3.862, "c": 16.513}, "sites": [["Ti", "1a", 0, 0, 0], ["Ti", "1a", 0, 0, 0.2392], ["Ti", "1a", 0, 0, 0.4812], ["Ti", "1b", 0.5, 0.5, 0.4938], ["Ti", "1b", 0.5, 0.5, 0.7338], ["Ga", "1a", 0, 0, 0.7347], ["Ga", "1b", 0.5, 0.5, 0.2425], ["Ga", "1b", 0.5, 0.5, 0.9913], ["Ga", "2c", 0.5, 0, 0.1176], ["Ga", "2c", 0.5, 0, 0.3674], ["Ga", "2c", 0.5, 0, 0.6093], ["Ga", "2c", 0.5, 0, 0.8647]], "relaxed_in": "r²SCAN", "before_relaxation": {"source": "a guess, made by putting other elements into another crystal's structure, and relaxing or resizing it with learned potentials", "space_group": "P4mm", "cell": {"a": 3.878, "c": 16.416}, "sites": [["Ti", "1a", 0, 0, 0], ["Ti", "1a", 0, 0, 0.2371], ["Ti", "1a", 0, 0, 0.4822], ["Ti", "1b", 0.5, 0.5, 0.4936], ["Ti", "1b", 0.5, 0.5, 0.7354], ["Ga", "1a", 0, 0, 0.7366], ["Ga", "1b", 0.5, 0.5, 0.2422], ["Ga", "1b", 0.5, 0.5, 0.9907], ["Ga", "2c", 0.5, 0, 0.1174], ["Ga", "2c", 0.5, 0, 0.3662], ["Ga", "2c", 0.5, 0, 0.6103], ["Ga", "2c", 0.5, 0, 0.8659]]}}, "values": {"formation_energy_eV_per_atom": -0.424, "energy_above_hull_meV_per_atom": 38, "cohesive_energy_eV_per_atom": 3.84, "band_gap_eV": 0.0, "states_at_fermi_level_per_eV_per_atom": 0.31, "unenhanced_sommerfeld_coefficient_mJ_per_K2_per_mol_of_atoms": 0.74, "density_g_per_cm3": 6.79, "volume_Å3_per_atom": 15.39, "magnetic_order": "none", "dimensions_of_bonding": 3, "is_polar": true, "nearest_neighbours_Å": {"Ti–Ga": 2.7, "Ga–Ga": 2.73}, "neighbours": {"Ti1, Ti2 and Ti5": "12 Ga at 2.73 to 2.95 Å [cuboctahedron]", "Ti3 and Ti4": "8 Ga at 2.70 to 2.86 Å and 4 Ti at 2.74 Å [cuboctahedron]", "Ga1, Ga2 and Ga3": "4 Ti at 2.73 Å and 8 Ga at 2.82 to 2.89 Å [cuboctahedron]", "Ga4 and Ga7": "8 Ga at 2.73 to 2.89 Å and 4 Ti at 2.74 to 2.95 Å [cuboctahedron]", "Ga5 and Ga6": "6 Ti at 2.70 to 2.86 Å and 6 Ga at 2.73 to 2.83 Å [cuboctahedron]"}, "lowest_mixture_of_other_formulas": [{"formula": "TiGa2", "space_group": "I4_1/amd", "share_of_atoms": 0.75, "formation_energy_eV_per_atom": -0.483, "structure_is_from": "the Materials Project"}, {"formula": "TiGa3", "space_group": "I4/mmm", "share_of_atoms": 0.25, "formation_energy_eV_per_atom": -0.397, "structure_is_from": "the Materials Project"}], "energy_above_that_mixture_meV_per_atom": 38}, "notes_on_the_results": {"notes": ["The relaxed crystal is itself among the listed phases, one built by analogy with a form of Ti₅Al₁₁.", "No lower state came from starting with parallel or opposed spins. The first, coarse run had moments, which died in the relaxation."]}, "run_times": {"relaxation_and_ground_state": ["The learned potential PET-MAD, first guess at the structure, which DFT may not use (16 atoms): 18 s on 4 vCPUs (AMD EPYC).", "r²SCAN single point, 5 runs (16 atoms): from 26 s (196 k-points, light settings) to 38 s (36 k-points, spin-polarised) on 4 vCPUs (Intel Xeon), summing to 2.5 min.", "r²SCAN single point, 8 runs: from 11 s (16 atoms, 243 k-points, spin-polarised, light settings) to 2.5 min (32 atoms, 128 k-points, spin-polarised, light settings) on 16 vCPUs, summing to 6.4 min.", "r²SCAN relaxation, 2 runs (16 atoms, 196 k-points, spin-polarised, 5 steps): 44 to 58 s each on 16 vCPUs (Intel Xeon).", "r²SCAN single point with band energies (16 atoms, 196 k-points, bands at 111 k-points): 62 s on 16 vCPUs (Intel Xeon).", "Together these used 2.6 vCPU-hours."]}}